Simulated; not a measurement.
{"material": "amorphous Si₆₀B₄₀ at 1.956 g/cm³", "nominal_atomic_percent": {"B": 40.0, "Si": 60.0}, "how_its_cells_were_made": "Learned potentials (NEPs) cooled 6 melts of about 100 atoms (starting temperature 2200 to 2400 K) at 5.1 to 21 K/ps, at the stated density. Of several coolings of each, the amorphous one of lowest energy was annealed by the learned potential PET-MAD. The amorphous ones were 6 from NEP89. VASP, in r²SCAN+rVV10 without spin, then relaxed each glass's atoms at 0 K. Springs hindered gas molecules from forming while it was hot. The density is an input. So fast a quench leaves far more dangling bonds than a real film has, and the composition may really crystallise or unmix.", "remarks": ["Some of these results are doubtful; see the notes after them."], "cell": "Number 1 of 3. One cell's values scatter about the glass's.", "atoms_in_the_cell": {"B": 40, "Si": 60}, "structure": {"method": "A learned potential's quench, last relaxed in r²SCAN+rVV10 by our DFT code.", "cubic_cell_side_angstrom": 12.159, "positions_angstrom": {"B": [[11.69, 6.97, 4.85], [9.98, 4.07, 1.47], [1.46, 10.68, 11.62], [10.29, 7.51, 11.98], [10.98, 5.41, 1.75], [9.87, 4.72, 10.55], [7.77, 5.91, 0.42], [11.0, 8.57, 4.67], [0.4, 12.1, 12.1], [10.7, 7.5, 7.7], [10.88, 6.11, 10.89], [11.17, 4.53, 11.8], [0.15, 3.39, 11.06], [4.12, 5.98, 12.01], [8.2, 4.61, 11.29], [1.58, 9.88, 2.37], [11.56, 11.64, 1.39], [4.39, 7.35, 0.94], [10.75, 8.82, 9.05], [4.73, 4.3, 12.06], [12.07, 7.01, 6.55], [8.76, 7.26, 0.82], [9.51, 3.63, 11.94], [3.0, 4.83, 0.15], [0.53, 8.29, 5.3], [8.31, 4.26, 0.85], [11.92, 10.41, 0.07], [2.25, 11.54, 2.18], [11.99, 9.97, 1.84], [9.08, 5.72, 1.84], [0.91, 0.45, 1.6], [2.16, 12.0, 0.44], [2.84, 6.48, 0.91], [1.1, 9.35, 0.68], [8.69, 6.69, 5.49], [2.62, 10.31, 0.92], [0.55, 11.34, 2.76], [11.57, 6.38, 0.3], [10.43, 7.04, 1.48], [10.37, 7.24, 5.97]], "Si": [[9.47, 4.11, 8.55], [11.74, 10.41, 8.25], [5.56, 10.76, 3.14], [6.02, 4.84, 3.21], [9.54, 2.38, 2.78], [1.14, 4.11, 9.44], [11.95, 10.06, 5.91], [4.97, 3.77, 9.98], [7.79, 10.04, 7.17], [3.3, 5.46, 10.12], [8.37, 8.85, 2.13], [7.6, 11.08, 1.82], [1.16, 7.36, 0.46], [9.64, 0.35, 1.53], [4.52, 9.43, 1.13], [1.31, 2.53, 7.69], [10.66, 8.69, 2.66], [9.03, 6.23, 7.43], [1.73, 3.33, 0.12], [11.02, 1.94, 4.88], [3.46, 9.57, 5.75], [7.61, 1.39, 10.26], [3.09, 1.42, 11.76], [9.49, 1.61, 11.68], [3.69, 0.11, 3.5], [0.03, 5.61, 3.4], [0.27, 11.97, 4.69], [3.74, 4.44, 3.99], [2.39, 6.3, 2.96], [7.33, 3.66, 9.7], [8.5, 11.76, 8.93], [8.8, 6.61, 10.82], [5.07, 2.55, 0.91], [5.62, 0.65, 11.27], [8.22, 10.09, 10.61], [6.3, 10.64, 12.05], [5.92, 9.67, 5.35], [2.52, 0.51, 8.06], [0.51, 3.45, 4.15], [10.79, 0.41, 8.77], [1.32, 2.37, 2.19], [9.22, 8.97, 5.59], [2.61, 11.86, 5.66], [7.44, 8.12, 4.3], [7.18, 3.08, 2.06], [10.51, 9.34, 11.13], [11.85, 7.08, 9.37], [8.11, 5.85, 3.73], [1.08, 5.55, 7.29], [3.59, 2.36, 2.77], [2.56, 9.12, 7.97], [4.07, 1.51, 9.64], [11.68, 1.36, 10.84], [1.75, 10.77, 9.41], [2.09, 8.54, 3.99], [2.05, 7.03, 8.83], [5.85, 5.88, 0.96], [2.12, 3.91, 5.84], [8.69, 8.35, 8.98], [11.0, 2.33, 7.33]]}}, "density": {"method": "It's an input.", "g_per_cm3": 1.96}, "pressure": {"method": "The static pressure at that density, in r²SCAN+rVV10 by our DFT code.", "known_error": "It was within 1.5 GPa of VASP's in 19 films. It depends on the quench, and isn't a prediction of a deposited film's stress.", "gpa": -5.9}, "thermal_conductivity": {"method": "Calculated by the harmonic theory of Allen and Feldman, in r²SCAN+rVV10 without spin, by our plane-wave PAW DFT code. That relaxed the cell's atoms again at its volume, to 0.003 eV/Å, and found its force constants by perturbation theory, at 500 eV and the k-point (¼, ¼, ¼). They were interpolated to 4×4×4 wavevectors. The long-ranged forces of the Born charges are left out in this cell, where the filled and empty levels at that k-point, which may be a defect's, lie within 0.5 eV, and the levels there are smeared by 0.05 eV. A mode's diffusivity sums its couplings to the others by the heat flux, and we gave that sum's delta function a Gaussian's standard deviation of 1.2 meV, which is four spacings of the lower half of the modes. The modes have Bose–Einstein statistics, and the structure is frozen at every temperature. Anharmonicity, the long free paths of sound waves, any electrons' heat and a film's interfaces are left out.", "known_error": "It failed its check, and can read far too low. For 17 films of silicon nitride, silicon and carbon at room temperature, it gave a median 0.7 of the measured value, and 0.4 to 1.0 for eight in ten. It told them apart no better than one constant does. Hydrogenated silicon came out at a third of the measured value, and a bulk diamond-like carbon at under a tenth. Three carbon films read 0.8 to 1.5 at room temperature, and 0.4 to 0.9 at 100 K.", "cautions": ["Some of these results are doubtful; see the notes after them."], "at_300_k_w_per_m_k": 0.615, "along_x_y_and_z_at_300_k_w_per_m_k": [0.588, 0.662, 0.595], "by_temperature_w_per_m_k": {"100 K": 0.357, "150 K": 0.478, "200 K": 0.547, "250 K": 0.589, "300 K": 0.615, "400 K": 0.644, "500 K": 0.659, "600 K": 0.668}, "notes_on_the_results": {"cautions": ["In this cell, halving or doubling the Gaussian changes the value at 100 K by 17%."]}}, "notes_on_the_results": {"remarks": ["At this density 3 of the 6 melts ended with a large hole, or with no network that runs through the cell in all three directions, and are left out.", "The cells that count have small voids, as 5% of their volume lies over 2.5 Å from any atom."]}, "run_times": ["r²SCAN+rVV10 relaxation, perturbation theory and Allen–Feldman sums in our DFT code (100 atoms): 527 s on 16 vCPUs (AMD EPYC)."]}